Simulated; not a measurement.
{"material": "A free film of monoclinic (P2₁/c) Hf0.5Zr0.5O2 with (-111) faces, 6 layers of cations thick, at its crystal's own lattice, bare, doped with 1 × (2 La for Hf and 1 O vacancy) in the cell", "series": ["A free film of a compound in the phase monoclinic (P2₁/c) with (-111) faces, 6 layers of cations thick, at its crystal's own lattice, bare, doped with 1 × (2 La for the host's cation and 1 O vacancy) in the cell. What changes is the compound.", "A free film of monoclinic (P2₁/c) Hf0.5Zr0.5O2 with (-111) faces, 6 layers of cations thick, at its crystal's own lattice, bare, doped with 1 × (a dopant's neutral group) in the cell. What changes is the dopant.", "A free film of monoclinic (P2₁/c) Hf0.5Zr0.5O2 with (-111) faces, 6 layers of cations thick, at its crystal's own lattice, with both faces ended alike, doped with 1 × (2 La for Hf and 1 O vacancy) in the cell. What changes is the ending.", "A free film of monoclinic (P2₁/c) Hf0.5Zr0.5O2 with (-111) faces, 6 layers of cations thick, at its crystal's own lattice, bare, doped with 1 × (2 La for Hf and 1 O vacancy) in the cell. What changes is the cell, in which a larger one dilutes the dopants.", "A free film of Hf0.5Zr0.5O2, 6 layers of cations thick, with 4 in each, at its crystal's own lattice, doped with 1 × (2 La for Hf and 1 O vacancy) in the cell. What changes is the phase and its face."], "method": "Plane-wave PAW DFT in VASP 6.6.1, with static nuclei and a 600 eV cutoff, on a neutral periodic film of Zr12Hf10La2O47 with 14 Å of vacuum and a dipole correction. It was cut from the crystal's r²SCAN+rVV10 structure (indexed on a cell of 5.107, 5.209 and 5.268 Å at 90.0°, 99.2° and 90.0°), with a face of 6.726 × 7.295 Å at 63.6°. Hf and Zr fill alternate planes, which cross the film. Energies are on a 1×2 k-mesh that is shifted off Γ. Levels are on a 2×2 one with Γ, which can miss a band's edge, and so are HSE06's energies, as differences from r²SCAN+rVV10's. One-shot HSE06 is HSE06's energy and levels on r²SCAN+rVV10's orbitals, without self-consistency. There is no vibrational energy, substrate or electrode. The cell has 24 cation sites, 4 in each layer, so the dopants aren't dilute. At each depth the learned potential PET-MAD, with an electrostatic term of ours, searched their sites and surroundings, from the undoped film's r²SCAN+rVV10 structure. The dopants stay in the named layers of cations, or for an anion beside them, and anything that only balances their charge may lie about a layer further. The middle is only 2 layers under a face's, so it isn't the bulk. It is both central layers, which dopants may share, so the sign of the vacuum's step there can depend on which the search took. A dopant may also take a Zr's place, and that Zr then takes a nearby Hf's in its layer. r²SCAN+rVV10 relaxed the lowest few, with every atom free and steps from PET-MAD, and the other functionals' values are single points on the lowest that keeps the phase, or failing that the lowest. For the solution energy the undoped film takes up 2 cations of hexagonal La2O3 and gives off 2 cations of monoclinic HfO2. By our own mark, a doped film keeps its phase if the bonds of the half of its cations that lie furthest from the dopants are, as vectors, within 0.16 Å of the undoped film's on average.", "known_errors": ["r²SCAN+rVV10's segregation energies, against 4 estimated from annealed surfaces (Y in ZrO2 and Al2O3, Ca in MgO and Mg in Al2O3): 143% off on average (our mark is 50%), and 3 are too large in size; 4 of 4 have the right sign. This missed our marks. Their trends across dopants, and the solution energies, are unchecked.", "The crystals' ionisation energies in HSE06, one-shot or self-consistent, against 9 from photoemission on oxides and GaN: 7% off on average (our mark is 10%), and 3 are too large in size; the changes between them are 71% off (mark 50%), and 24 of 27 go the right way. This missed our marks.", "A search with twice the effort, from another seed, found a lower form, by over 0.05 eV a cell, in 3 of 35 of the dopants' depths that keep their phase. The largest gain was 1.05 eV a cell, or 70% of their mean solution energy.", "In PBEsol, Quantum ESPRESSO's energies for each area differ from VASP's by 1.1% on average, in 82 of our bare films.", "On average over the 306 of our bare Hf0.5Zr0.5O2 films that had both, one-shot HSE06 differs from self-consistent HSE06 by 0.2% in the energy for each area, +0.05 eV (+0.6%) in the ionisation energy and +0.13 eV (+2.4%) in the gap.", "A dopant's own empty level may be further off. One-shot gaps are wider than self-consistent ones by 10% in TiO2, 32% in CeO2, and within 5% of them in our other compounds that had both.", "A doped film often has several nearly tied forms, and which is lowest can change the vacuum's step by 1 eV, or as much as its whole size."], "doubts": ["Some of these results are doubtful; see the notes after them."], "thickness_at_the_crystal's_density_nm": 1.89, "segregation_energy_eV_per_La": {"about": "The film's energy with the dopants there, over that with them in its middle.", "in the top layer": {"r²SCAN+rVV10": -1.502, "r²SCAN": -1.504, "PBEsol": -1.427, "LDA": -1.463, "one-shot HSE06": -1.537, "methods_agree_on_the_sign": "yes"}, "in the second layer": {"r²SCAN+rVV10": -0.357, "r²SCAN": -0.322, "PBEsol": -0.365, "LDA": -0.465, "one-shot HSE06": -0.365, "methods_agree_on_the_sign": "yes"}}, "about_the_edges": "Against the vacuum beside each face. The film's own edges are its last filled and first empty levels, wherever in the film they lie.", "the_undoped_film's_own_edges_eV": {"r²SCAN+rVV10": {"top": {"ionisation_energy": 6.82, "electron_affinity": 2.87}, "bottom": {"ionisation_energy": 6.84, "electron_affinity": 2.89}, "gap": 3.95}, "one-shot HSE06": {"top": {"ionisation_energy": 7.57, "electron_affinity": 2.43}, "bottom": {"ionisation_energy": 7.59, "electron_affinity": 2.44}, "gap": 5.15}}, "about_the_sites": "Coordinations are Hoppe's effective ones, with their weighted bond lengths, and charges are Bader's. A vacancy's place is the undoped film's O site that is left over when the others are paired with the doped film's anions. Those often move so that two or more sites share the vacancy, and another of them, a few Å away, could then as well have been given.", "with_the_dopants": {"in the top layer": {"search": "PET-MAD relaxed 803 starts, of which 0 left the phase, and r²SCAN+rVV10 relaxed 1. Of PET-MAD's starts, 7 came from the forms that like dopants or hosts take.", "r²SCAN+rVV10_change_in_the_bonds_far_from_them_A": 0.0, "that_change_in_each_layer_from_the_top_A": [0.55, 0.09, 0.02, 0.01, 0.0, 0.0], "solution_energy_eV_per_La": {"r²SCAN+rVV10": -0.511, "r²SCAN": -0.487, "PBEsol": -0.534, "LDA": -0.637, "one-shot HSE06": -0.55, "methods_agree_on_the_sign": "yes"}, "change_from_the_undoped_film_in_the_top's_vacuum_over_the_bottom's_eV": {"r²SCAN+rVV10": -1.59, "r²SCAN": -1.59, "PBEsol": -1.53, "LDA": -1.54}, "the_film's_own_edges_eV": {"r²SCAN+rVV10": {"top": {"ionisation_energy": 5.23, "electron_affinity": 1.4}, "bottom": {"ionisation_energy": 6.84, "electron_affinity": 3.0}, "gap": 3.83}, "one-shot HSE06": {"top": {"ionisation_energy": 5.98, "electron_affinity": 1.05}, "bottom": {"ionisation_energy": 7.59, "electron_affinity": 2.66}, "gap": 4.93}}, "r²SCAN+rVV10_sites": [{"what": "La", "depth_under_the_top_layer_A": -0.3, "coordination": 5.9, "bond_A": 2.387, "bader_charge_e": 2.13}, {"what": "La", "depth_under_the_top_layer_A": -0.53, "distances_to_those_before_A": [3.63], "coordination": 5.0, "bond_A": 2.331, "bader_charge_e": 2.12}, {"what": "O vacancy", "depth_under_the_top_layer_A": -1.13, "distances_to_those_before_A": [3.64, 1.97]}]}, "in the second layer": {"search": "PET-MAD relaxed 902 starts, of which 4 left the phase, and r²SCAN+rVV10 relaxed 2. Of PET-MAD's starts, 11 came from the forms that like dopants or hosts take. The others ended +0.32 eV from this one.", "r²SCAN+rVV10_change_in_the_bonds_far_from_them_A": 0.04, "that_change_in_each_layer_from_the_top_A": [0.8, 0.65, 0.18, 0.07, 0.03, 0.02], "solution_energy_eV_per_La": {"r²SCAN+rVV10": 0.634, "r²SCAN": 0.695, "PBEsol": 0.528, "LDA": 0.36, "one-shot HSE06": 0.623, "methods_agree_on_the_sign": "yes"}, "change_from_the_undoped_film_in_the_top's_vacuum_over_the_bottom's_eV": {"r²SCAN+rVV10": -0.03, "r²SCAN": -0.04, "PBEsol": -0.07, "LDA": -0.06}, "the_film's_own_edges_eV": {"r²SCAN+rVV10": {"top": {"ionisation_energy": 6.77, "electron_affinity": 2.74}, "bottom": {"ionisation_energy": 6.82, "electron_affinity": 2.79}, "gap": 4.03}, "one-shot HSE06": {"top": {"ionisation_energy": 7.52, "electron_affinity": 2.29}, "bottom": {"ionisation_energy": 7.57, "electron_affinity": 2.34}, "gap": 5.23}}, "r²SCAN+rVV10_sites": [{"what": "La", "depth_under_the_top_layer_A": 3.02, "coordination": 7.3, "bond_A": 2.405, "bader_charge_e": 2.13}, {"what": "La", "depth_under_the_top_layer_A": 3.21, "distances_to_those_before_A": [3.63], "coordination": 7.0, "bond_A": 2.401, "bader_charge_e": 2.13}, {"what": "O vacancy", "depth_under_the_top_layer_A": -0.34, "distances_to_those_before_A": [4.87, 4.65]}]}, "in the middle": {"search": "PET-MAD relaxed 805 starts, of which 16 left the phase, and r²SCAN+rVV10 relaxed 3. Of PET-MAD's starts, 9 came from the forms that like dopants or hosts take. The others ended +0.00 and +0.08 eV from this one.", "r²SCAN+rVV10_change_in_the_bonds_far_from_them_A": 0.06, "that_change_in_each_layer_from_the_top_A": [0.02, 0.03, 0.23, 0.64, 0.21, 0.14], "solution_energy_eV_per_La": {"r²SCAN+rVV10": 0.991, "r²SCAN": 1.017, "PBEsol": 0.893, "LDA": 0.825, "one-shot HSE06": 0.987, "methods_agree_on_the_sign": "yes"}, "change_from_the_undoped_film_in_the_top's_vacuum_over_the_bottom's_eV": {"r²SCAN+rVV10": -0.32, "r²SCAN": -0.32, "PBEsol": -0.29, "LDA": -0.28}, "the_film's_own_edges_eV": {"r²SCAN+rVV10": {"top": {"ionisation_energy": 6.5, "electron_affinity": 3.32}, "bottom": {"ionisation_energy": 6.82, "electron_affinity": 3.64}, "gap": 3.18}, "one-shot HSE06": {"top": {"ionisation_energy": 7.25, "electron_affinity": 2.87}, "bottom": {"ionisation_energy": 7.58, "electron_affinity": 3.2}, "gap": 4.38}}, "r²SCAN+rVV10_sites": [{"what": "La", "depth_under_the_top_layer_A": 9.66, "coordination": 6.1, "bond_A": 2.362, "bader_charge_e": 2.11}, {"what": "La", "depth_under_the_top_layer_A": 9.4, "distances_to_those_before_A": [3.63], "coordination": 7.2, "bond_A": 2.451, "bader_charge_e": 2.14}, {"what": "O vacancy", "depth_under_the_top_layer_A": 9.76, "distances_to_those_before_A": [2.22, 1.62]}]}}, "r²SCAN+rVV10_structure_with_the_dopants_in_the_top_layer": {"cell_A": [[6.726, 0.0, 0.0], [3.239, 6.537, 0.0], [0.0, 0.0, 32.1]], "fractional_positions": {"O": "0.3210 0.4873 0.7824; 0.8226 0.9700 0.7777; 0.0964 0.1789 0.7719; 0.8106 0.5755 0.7616; 0.4744 0.1693 0.7244; 0.0479 0.7001 0.7165; 0.4474 0.7881 0.7114; 0.7919 0.2302 0.6888; 0.1411 0.3580 0.6763; 0.7097 0.8818 0.6663; 0.3923 0.5233 0.6540; 0.1199 0.8992 0.6430; 0.7926 0.5497 0.6276; 0.3538 0.0737 0.6228; 0.7119 0.1920 0.6099; 0.0967 0.5932 0.5879; 0.4532 0.7217 0.5778; 0.0090 0.2466 0.5709; 0.6971 0.8916 0.5575; 0.4196 0.2663 0.5428; 0.0981 0.9160 0.5298; 0.6601 0.4393 0.5235; 0.0131 0.5631 0.5112; 0.4016 0.9590 0.4911; 0.7587 0.0877 0.4794; 0.3148 0.6132 0.4724; 0.0014 0.2583 0.4590; 0.7241 0.6320 0.4442; 0.4031 0.2824 0.4318; 0.9647 0.8055 0.4255; 0.3187 0.9298 0.4134; 0.7038 0.3276 0.3924; 0.0659 0.4525 0.3814; 0.6182 0.9811 0.3745; 0.3091 0.6232 0.3615; 0.0295 0.0005 0.3466; 0.7116 0.6499 0.3335; 0.2695 0.1740 0.3268; 0.6248 0.2862 0.3146; 0.0193 0.6900 0.2951; 0.3703 0.8262 0.2843; 0.9222 0.3523 0.2780; 0.6045 0.9932 0.2551; 0.3363 0.3535 0.2442; 0.0281 0.0264 0.2347; 0.5686 0.5362 0.2314; 0.9436 0.6662 0.2176", "La": "0.2010 0.8367 0.7672; 0.6967 0.3141 0.7602", "Zr": "0.1531 0.3924 0.7439; 0.7129 0.8478 0.7319; 0.0379 0.6607 0.6493; 0.9876 0.2127 0.6388; 0.3383 0.0298 0.5534; 0.2988 0.5795 0.5391; 0.6440 0.3952 0.4548; 0.6014 0.9447 0.4416; 0.9485 0.7638 0.3568; 0.9056 0.3155 0.3437; 0.2470 0.1301 0.2620; 0.1985 0.6804 0.2445", "Hf": "0.5104 0.2165 0.6596; 0.4698 0.7648 0.6469; 0.8125 0.5813 0.5609; 0.7731 0.1310 0.5476; 0.1189 0.9482 0.4628; 0.0771 0.4984 0.4496; 0.4229 0.3144 0.3653; 0.3863 0.8602 0.3507; 0.7347 0.6796 0.2627; 0.6873 0.2383 0.2538"}}, "notes_on_the_results": {"doubts": ["With the dopants in the second layer, the O vacancy has ended at or partly at the top face, so the values there include its own segregation."]}, "run_times": ["a crystal's r²SCAN+rVV10 relaxation in VASP, with steps from PET-MAD, 2 runs (12 atoms): 255 to 473 s each on 16 vCPUs (AMD EPYC).", "a search of the faces with the learned potential PET-MAD, 2 runs (72 atoms): 281 to 416 s each on 16 vCPUs (AMD EPYC, Intel Xeon).", "a film's r²SCAN+rVV10 relaxation in VASP, with steps from PET-MAD, 14 runs (71 to 72 atoms): 670 to 2,916 s each on 16 vCPUs (AMD EPYC).", "a search of the dopants' sites with the learned potential PET-MAD, 12 runs (71 atoms): 296 to 574 s each on 32 vCPUs (AMD EPYC, Intel Xeon).", "a search of the dopants' sites with the learned potential PET-MAD, 6 runs (71 atoms): 88 to 153 s each on 8 vCPUs (AMD EPYC, Intel Xeon).", "a film's single points in VASP, in r²SCAN+rVV10, r²SCAN, PBEsol and the LDA, with Bader's charges by critic2, 4 runs (71 to 72 atoms): 1,475 to 3,054 s each on 16 vCPUs (AMD EPYC).", "a film's one-shot HSE06 single point in VASP, after one in r²SCAN+rVV10, 4 runs (71 to 72 atoms): 952 to 2,376 s each on 32 vCPUs (AMD EPYC).", "a crystal's single points in VASP, in r²SCAN+rVV10, r²SCAN, PBEsol and the LDA, with Bader's charges by critic2, 2 runs (5 to 12 atoms): 186 to 233 s each on 8 vCPUs (AMD EPYC).", "a crystal's one-shot HSE06 single point in VASP, after one in r²SCAN+rVV10, 3 runs (5 to 12 atoms): 135 to 269 s each on 8 vCPUs (AMD EPYC).", "a crystal's r²SCAN+rVV10 relaxation in VASP, with steps from PET-MAD (5 atoms): 461 s on 8 vCPUs (AMD EPYC).", "a crystal's single points in VASP, in r²SCAN+rVV10, r²SCAN, PBEsol and the LDA, with Bader's charges by critic2 (12 atoms): 176 s on 16 vCPUs (AMD EPYC)."]}